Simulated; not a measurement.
{"formula": "LaRh2P2", "space_group": "P4/nmm", "property": "orbital make-up of the electronic states", "method": {"name": "r²SCAN, with Löwdin's projections of the states", "program": "our DFT code", "known_error": "In our tests on 61 crystals, our DFT code and VASP agreed within 0.05 eV on a centre and 1 point on a share nine times in ten, but another choice of orbitals often changes a share by 10 to 60% of itself, and typically moves a centre by 0.1 eV, or by 0.3 for an early metal's d and 0.7 for a metal's p."}, "notes": ["Our DFT code projects the states on free atoms' orbitals, made orthogonal by Löwdin's method, and our own script averages over energy, so counts and shares are approximate.", "A shell's centre is the mean energy of the middle 80% of its filled states, over all its element's atoms, and its marks are the means around their 10% and 90% points. Its count includes its share of the bonds, so a formally empty shell has one too.", "Energies are from the Fermi level, and states are counted down to −12 eV, or −17 for La 5d and P 3p. A shell may have gaps between its marks, so its centre is a mean and needn't be a level. Weight in a distant band can pull a mark far out, and the centre too.", "Densities of states are of both spins, and are converged to about 5%, except beside narrow peaks and in dips. Those at the Fermi level are averaged over about 0.1 eV, so beside a steep edge they take in its tail.", "The rest of the states lies in shells that aren't named, such as most elements' outer s, or in no orbital, as between the atoms. Most metals' empty p shells aren't projected on, so their neighbours' counts and shares take in part of that weight.", "The d shell of La is wide enough to take in part of the neighbours' states, so its weight in the filled states and at the Fermi level can be too high.", "The f shell of La is empty in the free atom, so its count is mixed in from other states, and its weight in the filled states and at the Fermi level depends much on the projection."], "structure": {"origin_choice": 2, "cell": {"a": 4.201, "c": 9.608}, "sites": [["La", "2c", 0.25, 0.25, 0.258], ["Rh", "2a", 0.75, 0.25, 0], ["Rh", "2c", 0.25, 0.25, 0.6094], ["P", "2b", 0.75, 0.25, 0.5], ["P", "2c", 0.25, 0.25, 0.8631]], "relaxed_in": "r²SCAN", "starting_structure": "a calculated one from the Materials Project"}, "values": {"filled_shells": {"La 5d": {"electrons_per_atom": 2.3, "centre_eV": -3.1, "lower_mark_eV": null, "upper_mark_eV": -0.5}, "La 4f": {"electrons_per_atom": 0.2, "centre_eV": -2.18, "lower_mark_eV": -6.1, "upper_mark_eV": -0.3}, "Rh 4d": {"electrons_per_atom": 8.3, "centre_eV": -3.26, "lower_mark_eV": -5.7, "upper_mark_eV": -1.3}, "P 3p": {"electrons_per_atom": 3.5, "centre_eV": -4.44, "lower_mark_eV": -6.7, "upper_mark_eV": -1.1}}, "states_at_the_fermi_level_per_eV_per_atom": 0.51, "mean_states_per_eV_per_atom_in_ranges_from_the_fermi_level": {"−1.5 to 0 eV": 0.55, "−0.3 to 0 eV": 0.51, "0 to 0.3 eV": 0.54, "0 to 1.5 eV": 0.38}, "shares_at_the_fermi_level_percent": {"Rh 4d": 45, "P 3p": 23, "La 5d": 21, "La 4f": 4, "the rest": 8}, "states_at_the_fermi_level_per_eV_per_atom_of_its_element": {"La 5d": 0.52, "La 4f": 0.092, "Rh 4d": 0.57, "P 3p": 0.29}}, "ground_state": {"method": "r²SCAN", "program": "our DFT code", "energy_above_hull_meV_per_atom": 2, "magnetic_order": "none"}, "notes_on_the_results": {"notes": ["Part of La 5d lies far down, among the s bands, which pull its lower mark down to −9.5 eV, so that isn't given as a value.", "Within 1.5 eV of the Fermi level the density of states, per eV and atom and averaged over about 0.1 eV, is highest (0.79) at the lower end of that range. Within 1.5 eV of the Fermi level it is lowest (0.27) at +1.35 eV."]}, "run_times": {"this_property": ["Our DFT code, r²SCAN single point with density of states (10 atoms, 324 k-points, 1,792-point k-mesh for the density of states): 9 s on 16 vCPUs (AMD EPYC)."]}}